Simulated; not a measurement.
{"formula": "Ba2MgWO6", "space_group": "Fm-3m", "property": "an insulator's optical gap, which is its quasiparticle gap less the exciton's binding", "method": {"name": "G₀W₀ with the Bethe–Salpeter equation, starting from the crystal as relaxed in r²SCAN", "program": "dft", "as_run": ["Optical gap by G₀W₀ and the Bethe–Salpeter equation, in the DFT code, from r²SCAN's states on its structure from r²SCAN. Spin–orbit coupling, phonons and the ions' screening are left out."], "by_quantity": ["optical gap: G₀W₀ and the Bethe–Salpeter equation, for the lowest exciton, which may be dark or indirect"], "in_general": "The lowest singlet exciton's binding energy is taken off G₀W₀'s gap from r²SCAN, which copper can make 1 eV too low. Spin–orbit coupling, phonons and the ions' screening are left out. The result missed 45 measured optical gaps above 3 eV by 0.4 eV on average, against HSE06's 0.8. It was 0.3 eV too high in d⁰ and f⁰ oxides under 5 eV, probably partly because our basis is incomplete, and averaged 0.3 too low above 5 eV. The DFT code calculates the quasiparticle levels and solves the equation. Our own scripts extrapolate both in k-points and basis, subtract the binding from the gap, and use the Wannier–Mott formula for an exciton that is too wide.", "caveats": ["No parameter was fitted to measurement, but r²SCAN is G₀W₀'s usual start here because it came nearest to measured gaps in tests, which may have included this crystal."]}, "notes": ["Optical gap by G₀W₀ and the Bethe–Salpeter equation, in the DFT code, from r²SCAN's states on its structure from r²SCAN. Spin–orbit coupling, phonons and the ions' screening are left out."], "values": {"optical_gap_by_G₀W₀_and_the_Bethe–Salpeter_equation_in_eV": 3.74, "energy_of_the_lowest_direct_exciton_by_G₀W₀_and_the_Bethe–Salpeter_equation_in_eV": 3.8, "excess_of_the_least_direct_gap_over_the_band_gap_by_G₀W₀_before_the_exciton_in_eV": 0.06, "binding_energy_of_the_exciton_that_the_optical_gap_counts_in_eV": 1.04, "band_gap_by_G₀W₀_before_the_exciton_in_eV": 4.78, "is_found_to_have_a_dark_or_weak_lowest_exciton_with_no_bright_line_within_0.4_eV_(counted_as_no_if_its_brightness_isn't_calculated)": true}, "structure": {"cell": {"a": 8.113}, "sites": [["Ba", "8c", 0.25, 0.25, 0.25], ["Mg", "4a", 0, 0, 0], ["W", "4b", 0.5, 0.5, 0.5], ["O", "24e", 0.262, 0, 0]], "relaxed_in": "r²SCAN", "starting_structure": "a measured one from the Crystallography Open Database"}, "notes_on_the_results": {"notes": ["Band gap by G₀W₀: 4.78 eV, indirect, from Γ to X. The least direct gap is 4.84 eV, at X. Other k-points, in another valley or along a flat band, lie so near an edge in energy that whether the gap is direct is too close to tell. Taken at face value, the valence band is 0.03 eV lower at a point near k = (0.5, 0, 0) than at Γ. Here k is in the reciprocal axes of the conventional cell.", "On r²SCAN's bands, all moved by one shift, the equation binds the lowest singlet exciton by 1.10 eV below the least direct gap, with an electronic permittivity of 3.91 in the random-phase approximation, after numerical corrections to the 1.11 and 1.10 eV that meshes of 64 and 128 k-points give. On G₀W₀'s own levels, by a run on a coarse mesh, that becomes 1.04 eV.", "The lowest singlet is dark, with an oscillator strength under 0.0001 per nm³. It sets the optical gap all the same, since it can still absorb a little, by itself or with a phonon. The first bright line lies about 610 meV above it.", "Optical gap: 3.74 eV, with a numerical error of about 0.07 eV. The binding energy is taken off the band gap, which lies a little under the least direct one.", "Spin–orbit coupling narrows r²SCAN's gap by 0.03 eV, which isn't included."], "on_the_method": {"uncertainty_of_the_calculation": {"optical gap": "0.07 eV"}}}, "run_times": {"this_calculation": ["G₀W₀@r²SCAN quasiparticle energies with their ground state, 5 runs (10 atoms): from 9 s (4 k-points, 343 bands, 100 eV screening cutoff) to 2.0 min (4 k-points, 1,318 bands, 260 eV screening cutoff) on 4 vCPUs (AMD EPYC), summing to 4.8 min.", "G₀W₀@r²SCAN quasiparticle energies with their ground state (10 atoms, 4 k-points, 2,472 bands, 400 eV screening cutoff): 2.8 min on 16 vCPUs (AMD EPYC).", "r²SCAN single point with band energies, 4 runs (10 atoms): from 2 s (4×4×4 k-mesh, bands at 4 k-points) to 6 s (7×7×7 k-mesh, bands at 53 k-points) on 4 vCPUs (AMD EPYC), summing to 16 s.", "r²SCAN DFPT permittivity and Born charges with their ground state (10 atoms, 5×5×5 k-mesh): 23 s on 4 vCPUs (AMD EPYC).", "BSE@r²SCAN singlet and triplet excitons with their ground state and RPA screening, 4 runs (10 atoms): from 7 s (4×4×4 k-mesh, 12 valence and 5 conduction bands, 107 empty bands in the screening, 50 eV screening cutoff) to 25 s (4×4×4 k-mesh, 20 valence and 19 conduction bands, 350 empty bands in the screening, 110 eV screening cutoff) on 16 vCPUs, summing to 57 s.", "BSE@G₀W₀@r²SCAN singlet exciton with its quasiparticle energies and ground state (10 atoms, 4×4×4 k-mesh, 12 valence and 5 conduction bands, 303 empty bands in the screening, 100 eV screening cutoff): 2.6 min on 16 vCPUs (AMD EPYC).", "r²SCAN+SOC single point with band energies (10 atoms, 4×4×4 k-mesh, with a search for the band edges over many further k-points): 15 s on 16 vCPUs (AMD EPYC).", "Together these used 2.1 vCPU-hours."]}}